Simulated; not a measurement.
{"material": "amorphous SmYO₃ on 4H-SiC", "family": "amorphous insulators on GaN and silicon carbide", "design": {"channel": "4H-SiC", "host": "Y", "guest": "Sm", "share": 0.5, "nitrogen": 0}, "what": "one periodic stack of partly crystallised SmYO₃ and 4H-SiC(0001), with two interfaces", "formula": "Sm18Y18C120H24O66Si120", "method": "Quenched from the melt with the learned potential PET-MAD, and partly relaxed in r²SCAN (our DFT code) with the channel's inner planes held. The barriers use this stack's line-up, HSE06 edges for the channel, and dielectric-dependent PBE0 edges for the vibrating glass. The channel is two mirrored halves, whose backs are capped with hydrogen and face each other across a gap.", "check_against_measurements": {"summary": "Barriers for holes were compared with 18 photoemission values from three groups, mostly of simple oxides on GaN. A change of insulator within one group's values was 0.63 eV off, against 1.03 eV for predicting no change, but among the metal oxides alone it was hardly better than predicting no change. Barriers for electrons failed the same check (1.6 eV off, no better than no change), and oxynitrides, the interface's own dipole and the other properties are unchecked.", "properties": {"barrier for holes": {"bar": "missed, with an error in a change of 0.63 eV, where 0.5 was allowed and predicting no change gives 1.03", "least_change_taken_as_resolved": "0.65 eV"}}, "failed": {"barrier for electrons": "an error in a change of 1.63 eV, against a bar of 0.50 and 1.60 for predicting no change"}}, "known_limit": "Against 12 measured cases on GaN and SiC, ten of this method's conduction edges were within about 0.8 eV, as often high as low. MgO's was about 3 eV too low, and that of an oxide of Al and Ti 1.5 eV too high. So a change in the barrier for electrons between insulators was no better than predicting none. Where our DFT code holds a lanthanide's 4f shell in the core, it uses pslibrary's PAW files with an added f projector. That projector was set by agreement with VASP, so a repeat in VASP isn't wholly independent.", "caveats": ["The learned potential treated Sm as Y. DFT has Sm with its 4f shell in the core, so the edges leave out any 4f levels.", "By our own rule, a cell is partly crystallised if its cations' strongest Bragg peak is over half a perfect crystal's. Glassy ones have 0.15 to 0.4 of it, and some lie between.", "The hybrid's gaps of these glasses can miss those of real films by about 2 eV either way. Silica's is 9.9 eV against a measured 8.9 (Afanas'ev and Stesmans, 2000), and MgO's barriers on GaN are 2.3 eV for holes and 0.1 for electrons, against a measured 1.2 and 2.8 (Supardan and colleagues, 2019)."], "caution": "Some of these results are doubtful; see the notes after them.", "quench_ps": 13.8, "partly_crystallised": true, "strongest_bragg_peak_of_the_cations": 0.723, "barriers_ev": {"electrons": 0.534, "holes": 1.759}, "r2scan_gap_at_one_k_point_ev": 1.596, "largest_force_left_ev_angstrom": 0.432, "structure_from_learned_potential": {"lattice_angstrom": [[9.228, 5.328, 0.0], [-9.228, 5.328, 0.0], [0.0, 0.0, 44.942]], "sites_fractional": [["Si", 0.0031, 0.5011, 0.6118], ["Si", 0.1632, 0.8372, 0.6105], ["Si", 0.004, 0.006, 0.6111], ["Si", 0.1653, 0.334, 0.6098], ["Si", 0.3348, 0.6706, 0.6109], ["Si", 0.3345, 0.1686, 0.6071], ["Si", 0.5022, 0.4996, 0.6113], ["Si", 0.6689, 0.8346, 0.6119], ["Si", 0.4992, 0.0007, 0.6099], ["Si", 0.6674, 0.332, 0.6098], ["Si", 0.8324, 0.6655, 0.6092], ["Si", 0.8305, 0.1691, 0.6104], ["C", 0.1675, 0.6702, 0.5967], ["C", 0.3317, 0.9998, 0.5954], ["C", 0.1676, 0.1695, 0.5952], ["C", 0.3347, 0.5018, 0.5969], ["C", 0.5016, 0.8342, 0.5964], ["C", 0.5022, 0.3355, 0.5955], ["C", 0.6656, 0.6665, 0.5961], ["C", 0.835, 0.0026, 0.597], ["C", 0.6649, 0.1664, 0.595], ["C", 0.8352, 0.4994, 0.596], ["C", 0.9981, 0.8361, 0.5958], ["C", 0.9999, 0.3344, 0.5958], ["Si", 0.1666, 0.6672, 0.5545], ["Si", 0.333, 0.9999, 0.5537], ["Si", 0.1666, 0.1669, 0.5535], ["Si", 0.3338, 0.5007, 0.5545], ["Si", 0.5004, 0.8333, 0.5544], ["Si", 0.5003, 0.3337, 0.5537], ["Si", 0.666, 0.6666, 0.5543], ["Si", 0.8335, 0.0002, 0.5547], ["Si", 0.6666, 0.1666, 0.5538], ["Si", 0.834, 0.4996, 0.5542], ["Si", 0.9995, 0.8339, 0.5541], ["Si", 0.9998, 0.3336, 0.5542], ["C", 0.1667, 0.5, 0.5399], ["C", 0.3333, 0.8333, 0.5399], ["C", 0.1667, 1.0, 0.5399], ["C", 0.3333, 0.3333, 0.5399], ["C", 0.5, 0.6667, 0.5399], ["C", 0.5, 0.1667, 0.5399], ["C", 0.6667, 0.5, 0.5399], ["C", 0.8333, 0.8333, 0.5399], ["C", 0.6667, 1.0, 0.5399], ["C", 0.8333, 0.3333, 0.5399], ["C", 0.0, 0.6667, 0.5399], ["C", 0.0, 0.1667, 0.5399], ["Si", 0.1667, 0.5, 0.4977], ["Si", 0.3333, 0.8333, 0.4977], ["Si", 0.1667, 1.0, 0.4977], ["Si", 0.3333, 0.3333, 0.4977], ["Si", 0.5, 0.6667, 0.4977], ["Si", 0.5, 0.1667, 0.4977], ["Si", 0.6667, 0.5, 0.4977], ["Si", 0.8333, 0.8333, 0.4977], ["Si", 0.6667, 1.0, 0.4977], ["Si", 0.8333, 0.3333, 0.4977], ["Si", 0.0, 0.6667, 0.4977], ["Si", 0.0, 0.1667, 0.4977], ["C", 0.1667, 0.6667, 0.4837], ["C", 0.3333, 0.0, 0.4837], ["C", 0.1667, 0.1667, 0.4837], ["C", 0.3333, 0.5, 0.4837], ["C", 0.5, 0.8333, 0.4837], ["C", 0.5, 0.3333, 0.4837], ["C", 0.6667, 0.6667, 0.4837], ["C", 0.8333, 0.0, 0.4837], ["C", 0.6667, 0.1667, 0.4837], ["C", 0.8333, 0.5, 0.4837], ["C", 0.0, 0.8333, 0.4837], ["C", 0.0, 0.3333, 0.4837], ["Si", 0.1667, 0.6667, 0.4417], ["Si", 0.3333, 0.0, 0.4417], ["Si", 0.1667, 0.1667, 0.4417], ["Si", 0.3333, 0.5, 0.4417], ["Si", 0.5, 0.8333, 0.4417], ["Si", 0.5, 0.3333, 0.4417], ["Si", 0.6667, 0.6667, 0.4417], ["Si", 0.8333, 0.0, 0.4417], ["Si", 0.6667, 0.1667, 0.4417], ["Si", 0.8333, 0.5, 0.4417], ["Si", 0.0, 0.8333, 0.4417], ["Si", 0.0, 0.3333, 0.4417], ["C", 1.0, 0.5, 0.4278], ["C", 0.1667, 0.8333, 0.4278], ["C", 0.0, 0.0, 0.4278], ["C", 0.1667, 0.3333, 0.4278], ["C", 0.3333, 0.6667, 0.4278], ["C", 0.3333, 0.1667, 0.4278], ["C", 0.5, 0.5, 0.4278], ["C", 0.6667, 0.8333, 0.4278], ["C", 0.5, 1.0, 0.4278], ["C", 0.6667, 0.3333, 0.4278], ["C", 0.8333, 0.6667, 0.4278], ["C", 0.8333, 0.1667, 0.4278], ["Si", 1.0, 0.5, 0.3857], ["Si", 0.1667, 0.8333, 0.3857], ["Si", 0.0, 0.0, 0.3857], ["Si", 0.1667, 0.3333, 0.3857], ["Si", 0.3333, 0.6667, 0.3857], ["Si", 0.3333, 0.1667, 0.3857], ["Si", 0.5, 0.5, 0.3857], ["Si", 0.6667, 0.8333, 0.3857], ["Si", 0.5, 1.0, 0.3857], ["Si", 0.6667, 0.3333, 0.3857], ["Si", 0.8333, 0.6667, 0.3857], ["Si", 0.8333, 0.1667, 0.3857], ["C", 0.1667, 0.6667, 0.3716], ["C", 0.3333, 0.0, 0.3716], ["C", 0.1667, 0.1667, 0.3716], ["C", 0.3333, 0.5, 0.3716], ["C", 0.5, 0.8333, 0.3716], ["C", 0.5, 0.3333, 0.3716], ["C", 0.6667, 0.6667, 0.3716], ["C", 0.8333, 0.0, 0.3716], ["C", 0.6667, 0.1667, 0.3716], ["C", 0.8333, 0.5, 0.3716], ["C", 0.0, 0.8333, 0.3716], ["C", 0.0, 0.3333, 0.3716], ["H", 0.1667, 0.6667, 0.3478], ["H", 0.3333, 0.0, 0.3478], ["H", 0.1667, 0.1667, 0.3478], ["H", 0.3333, 0.5, 0.3478], ["H", 0.5, 0.8333, 0.3478], ["H", 0.5, 0.3333, 0.3478], ["H", 0.6667, 0.6667, 0.3478], ["H", 0.8333, 0.0, 0.3478], ["H", 0.6667, 0.1667, 0.3478], ["H", 0.8333, 0.5, 0.3478], ["H", 0.0, 0.8333, 0.3478], ["H", 0.0, 0.3333, 0.3478], ["Si", 0.0042, 0.5045, 0.998], ["Si", 0.1668, 0.838, 0.0003], ["Si", 0.0066, 0.0079, 0.9997], ["Si", 0.1689, 0.3337, 0.9986], ["Si", 0.3311, 0.6673, 0.0001], ["Si", 0.3393, 0.1698, 0.0002], ["Si", 0.5031, 0.504, 0.9985], ["Si", 0.6718, 0.839, 0.999], ["Si", 0.5004, 0.0013, 0.0041], ["Si", 0.6667, 0.3319, 0.9992], ["Si", 0.8362, 0.6717, 0.9973], ["Si", 0.8347, 0.1704, 0.9994], ["C", 0.1672, 0.6697, 0.0141], ["C", 0.3348, 0.0017, 0.0151], ["C", 0.172, 0.171, 0.0143], ["C", 0.335, 0.502, 0.0131], ["C", 0.5016, 0.8334, 0.0137], ["C", 0.5043, 0.3385, 0.0138], ["C", 0.6692, 0.6707, 0.0131], ["C", 0.8361, 0.0045, 0.0136], ["C", 0.6681, 0.168, 0.0146], ["C", 0.835, 0.5023, 0.0121], ["C", 0.9998, 0.8368, 0.0137], ["C", 0.0023, 0.3364, 0.0131], ["Si", 0.1661, 0.6665, 0.0558], ["Si", 0.3333, 0.0002, 0.0567], ["Si", 0.1675, 0.1676, 0.0558], ["Si", 0.3334, 0.4998, 0.0554], ["Si", 0.5003, 0.833, 0.0562], ["Si", 0.5009, 0.3349, 0.0557], ["Si", 0.6675, 0.6673, 0.0552], ["Si", 0.8341, 0.0007, 0.0556], ["Si", 0.6671, 0.1672, 0.0565], ["Si", 0.8338, 0.5008, 0.0549], ["Si", 0.9993, 0.8335, 0.0556], ["Si", 0.0006, 0.334, 0.0553], ["C", 0.1667, 0.5, 0.0699], ["C", 0.3333, 0.8333, 0.0699], ["C", 0.1667, 1.0, 0.0699], ["C", 0.3333, 0.3333, 0.0699], ["C", 0.5, 0.6667, 0.0699], ["C", 0.5, 0.1667, 0.0699], ["C", 0.6667, 0.5, 0.0699], ["C", 0.8333, 0.8333, 0.0699], ["C", 0.6667, 1.0, 0.0699], ["C", 0.8333, 0.3333, 0.0699], ["C", 0.0, 0.6667, 0.0699], ["C", 0.0, 0.1667, 0.0699], ["Si", 0.1667, 0.5, 0.112], ["Si", 0.3333, 0.8333, 0.112], ["Si", 0.1667, 1.0, 0.112], ["Si", 0.3333, 0.3333, 0.112], ["Si", 0.5, 0.6667, 0.112], ["Si", 0.5, 0.1667, 0.112], ["Si", 0.6667, 0.5, 0.112], ["Si", 0.8333, 0.8333, 0.112], ["Si", 0.6667, 1.0, 0.112], ["Si", 0.8333, 0.3333, 0.112], ["Si", 0.0, 0.6667, 0.112], ["Si", 0.0, 0.1667, 0.112], ["C", 0.1667, 0.6667, 0.1261], ["C", 0.3333, 0.0, 0.1261], ["C", 0.1667, 0.1667, 0.1261], ["C", 0.3333, 0.5, 0.1261], ["C", 0.5, 0.8333, 0.1261], ["C", 0.5, 0.3333, 0.1261], ["C", 0.6667, 0.6667, 0.1261], ["C", 0.8333, 0.0, 0.1261], ["C", 0.6667, 0.1667, 0.1261], ["C", 0.8333, 0.5, 0.1261], ["C", 0.0, 0.8333, 0.1261], ["C", 0.0, 0.3333, 0.1261], ["Si", 0.1667, 0.6667, 0.1681], ["Si", 0.3333, 0.0, 0.1681], ["Si", 0.1667, 0.1667, 0.1681], ["Si", 0.3333, 0.5, 0.1681], ["Si", 0.5, 0.8333, 0.1681], ["Si", 0.5, 0.3333, 0.1681], ["Si", 0.6667, 0.6667, 0.1681], ["Si", 0.8333, 0.0, 0.1681], ["Si", 0.6667, 0.1667, 0.1681], ["Si", 0.8333, 0.5, 0.1681], ["Si", 0.0, 0.8333, 0.1681], ["Si", 0.0, 0.3333, 0.1681], ["C", 1.0, 0.5, 0.182], ["C", 0.1667, 0.8333, 0.182], ["C", 0.0, 0.0, 0.182], ["C", 0.1667, 0.3333, 0.182], ["C", 0.3333, 0.6667, 0.182], ["C", 0.3333, 0.1667, 0.182], ["C", 0.5, 0.5, 0.182], ["C", 0.6667, 0.8333, 0.182], ["C", 0.5, 1.0, 0.182], ["C", 0.6667, 0.3333, 0.182], ["C", 0.8333, 0.6667, 0.182], ["C", 0.8333, 0.1667, 0.182], ["Si", 1.0, 0.5, 0.2241], ["Si", 0.1667, 0.8333, 0.2241], ["Si", 0.0, 0.0, 0.2241], ["Si", 0.1667, 0.3333, 0.2241], ["Si", 0.3333, 0.6667, 0.2241], ["Si", 0.3333, 0.1667, 0.2241], ["Si", 0.5, 0.5, 0.2241], ["Si", 0.6667, 0.8333, 0.2241], ["Si", 0.5, 1.0, 0.2241], ["Si", 0.6667, 0.3333, 0.2241], ["Si", 0.8333, 0.6667, 0.2241], ["Si", 0.8333, 0.1667, 0.2241], ["C", 0.1667, 0.6667, 0.2381], ["C", 0.3333, 0.0, 0.2381], ["C", 0.1667, 0.1667, 0.2381], ["C", 0.3333, 0.5, 0.2381], ["C", 0.5, 0.8333, 0.2381], ["C", 0.5, 0.3333, 0.2381], ["C", 0.6667, 0.6667, 0.2381], ["C", 0.8333, 0.0, 0.2381], ["C", 0.6667, 0.1667, 0.2381], ["C", 0.8333, 0.5, 0.2381], ["C", 0.0, 0.8333, 0.2381], ["C", 0.0, 0.3333, 0.2381], ["H", 0.1667, 0.6667, 0.2619], ["H", 0.3333, 0.0, 0.2619], ["H", 0.1667, 0.1667, 0.2619], ["H", 0.3333, 0.5, 0.2619], ["H", 0.5, 0.8333, 0.2619], ["H", 0.5, 0.3333, 0.2619], ["H", 0.6667, 0.6667, 0.2619], ["H", 0.8333, 0.0, 0.2619], ["H", 0.6667, 0.1667, 0.2619], ["H", 0.8333, 0.5, 0.2619], ["H", 0.0, 0.8333, 0.2619], ["H", 0.0, 0.3333, 0.2619], ["O", 0.3891, 0.8714, 0.8036], ["Y", 0.6037, 0.8325, 0.6928], ["Y", 0.2312, 0.1828, 0.9297], ["O", 0.4235, 0.6413, 0.8872], ["Sm", 0.9413, 0.8359, 0.6782], ["Sm", 0.3977, 0.8282, 0.8664], ["O", 0.0155, 0.0239, 0.9639], ["Sm", 0.4247, 0.644, 0.8077], ["O", 0.1689, 0.8468, 0.9648], ["O", 0.1325, 0.9763, 0.7059], ["O", 0.7375, 0.7182, 0.7034], ["Sm", 0.2533, 0.1549, 0.6783], ["O", 0.4493, 0.4304, 0.7649], ["O", 0.759, 0.3392, 0.903], ["O", 0.7852, 0.0534, 0.91], ["O", 0.8205, 0.1806, 0.6461], ["O", 0.9444, 0.5216, 0.8129], ["O", 0.1994, 0.2947, 0.7026], ["O", 0.8058, 0.3566, 0.7009], ["O", 0.6616, 0.3289, 0.6458], ["Y", 0.2379, 0.426, 0.7452], ["O", 0.509, 0.5126, 0.9619], ["O", 0.6773, 0.6834, 0.799], ["Y", 0.9306, 0.4941, 0.8687], ["O", 0.487, 0.2516, 0.6989], ["O", 0.1619, 0.3262, 0.6461], ["O", 0.334, 0.6703, 0.6476], ["Y", 0.1981, 0.7238, 0.9333], ["O", 0.1637, 0.7935, 0.8595], ["Sm", 0.6356, 0.1104, 0.9317], ["O", 0.9311, 0.9977, 0.7617], ["O", 0.5836, 0.8304, 0.8406], ["Sm", 0.1499, 0.7393, 0.8093], ["O", 0.7998, 0.1094, 0.8065], ["O", 0.8323, 0.6758, 0.9609], ["O", 0.8291, 0.6585, 0.6451], ["O", 0.3151, 0.124, 0.7685], ["O", 0.4138, 0.8713, 0.7026], ["Sm", 0.5741, 0.0805, 0.808], ["Y", 0.3977, 0.8482, 0.7508], ["Y", 0.9795, 0.3136, 0.6799], ["O", 0.5697, 0.288, 0.8101], ["O", 0.4309, 0.881, 0.9157], ["Y", 0.8713, 0.8885, 0.9298], ["O", 0.4488, 0.5977, 0.7145], ["O", 0.689, 0.6822, 0.9097], ["O", 0.1658, 0.3269, 0.9624], ["O", 0.9628, 0.3151, 0.8544], ["O", 0.6727, 0.8479, 0.9625], ["O", 0.1371, 0.2849, 0.9024], ["Sm", 0.1943, 0.7217, 0.6793], ["O", 0.1552, 0.8474, 0.6465], ["O", 0.6743, 0.833, 0.6476], ["Y", 0.0034, 0.3334, 0.9314], ["O", 0.0806, 0.972, 0.9069], ["Y", 0.9938, 0.3415, 0.8048], ["Sm", 0.1079, 0.9525, 0.7551], ["O", 0.4379, 0.4784, 0.839], ["Y", 0.5339, 0.278, 0.8655], ["Sm", 0.6201, 0.1477, 0.6795], ["O", 0.2417, 0.6073, 0.8356], ["Sm", 0.2348, 0.4465, 0.8688], ["Y", 0.5249, 0.2723, 0.7471], ["Sm", 0.3416, 0.2757, 0.8059], ["Y", 0.7242, 0.4964, 0.6804], ["O", 0.0374, 0.8781, 0.8077], ["Sm", 0.7941, 0.0916, 0.7486], ["O", 0.3309, 0.6716, 0.9636], ["O", 0.9761, 0.3365, 0.7551], ["Sm", 0.9617, 0.5302, 0.7354], ["O", 0.6146, 0.8517, 0.7501], ["O", 0.1022, 0.5366, 0.901], ["O", 0.5875, 0.1048, 0.7583], ["O", 0.0276, 0.0224, 0.6471], ["O", 0.4926, 0.0021, 0.6454], ["O", 0.4633, 0.3167, 0.907], ["O", 0.1913, 0.3483, 0.7968], ["Y", 0.7364, 0.5132, 0.8047], ["O", 0.8239, 0.1774, 0.9633], ["Y", 0.5, 0.687, 0.9331], ["Y", 0.6248, 0.6452, 0.7468], ["O", 0.7306, 0.517, 0.8557], ["Sm", 0.8415, 0.9083, 0.8053], ["Y", 0.6308, 0.6675, 0.8628], ["Y", 0.7919, 0.0806, 0.8629], ["O", 0.1439, 0.5208, 0.7053], ["O", 0.0222, 0.5144, 0.9618], ["O", 0.1346, 0.7571, 0.7581], ["O", 0.5738, 0.0851, 0.8593], ["O", 0.8729, 0.926, 0.8547], ["O", 0.9689, 0.6601, 0.6974], ["Sm", 0.6632, 0.47, 0.9319], ["O", 0.0172, 0.5012, 0.6478], ["O", 0.5016, 0.4871, 0.6477], ["O", 0.7642, 0.0681, 0.7012], ["O", 0.3518, 0.1649, 0.9651], ["Sm", 0.3361, 0.4979, 0.6748], ["O", 0.7412, 0.4982, 0.7537], ["Sm", 0.1024, 0.9598, 0.8592], ["O", 0.309, 0.6283, 0.7679], ["O", 0.6605, 0.3122, 0.9632], ["O", 0.3045, 0.1556, 0.8482]]}, "structure_after_r2scan": {"lattice_angstrom": [[9.228, 5.328, 0.0], [-9.228, 5.328, 0.0], [0.0, 0.0, 44.942]], "sites_fractional": [["Si", 0.003, 0.5034, 0.6116], ["Si", 0.1682, 0.8394, 0.6102], ["Si", 0.9983, 0.9987, 0.6106], ["Si", 0.1686, 0.3354, 0.6105], ["Si", 0.3358, 0.6657, 0.6116], ["Si", 0.3374, 0.167, 0.6003], ["Si", 0.5022, 0.4982, 0.6099], ["Si", 0.6702, 0.8324, 0.6102], ["Si", 0.5045, 0.9961, 0.6096], ["Si", 0.6676, 0.3285, 0.6093], ["Si", 0.8335, 0.6662, 0.61], ["Si", 0.8323, 0.1678, 0.6113], ["C", 0.17, 0.6703, 0.5974], ["C", 0.3378, 1.0, 0.5951], ["C", 0.1679, 0.1665, 0.5964], ["C", 0.3351, 0.4995, 0.5964], ["C", 0.5015, 0.8298, 0.5959], ["C", 0.5036, 0.3341, 0.5946], ["C", 0.6673, 0.6649, 0.5957], ["C", 0.835, 0.002, 0.5964], ["C", 0.6671, 0.1643, 0.5953], ["C", 0.8345, 0.499, 0.5966], ["C", 0.9999, 0.834, 0.5959], ["C", 0.0018, 0.3348, 0.5968], ["Si", 0.1669, 0.6669, 0.5548], ["Si", 0.3343, 0.9993, 0.5526], ["Si", 0.1658, 0.1666, 0.553], ["Si", 0.3336, 0.5009, 0.5543], ["Si", 0.5005, 0.8322, 0.5541], ["Si", 0.5013, 0.3342, 0.5525], ["Si", 0.6665, 0.6666, 0.554], ["Si", 0.8332, 0.0, 0.5544], ["Si", 0.6674, 0.166, 0.5538], ["Si", 0.8341, 0.4997, 0.5544], ["Si", 0.999, 0.8326, 0.5541], ["Si", 0.0001, 0.3341, 0.5546], ["C", 0.1667, 0.5, 0.5399], ["C", 0.3333, 0.8333, 0.5399], ["C", 0.1667, 1.0, 0.5399], ["C", 0.3333, 0.3333, 0.5399], ["C", 0.5, 0.6667, 0.5399], ["C", 0.5, 0.1667, 0.5399], ["C", 0.6667, 0.5, 0.5399], ["C", 0.8333, 0.8333, 0.5399], ["C", 0.6667, 1.0, 0.5399], ["C", 0.8333, 0.3333, 0.5399], ["C", 0.0, 0.6667, 0.5399], ["C", 0.0, 0.1667, 0.5399], ["Si", 0.1667, 0.5, 0.4977], ["Si", 0.3333, 0.8333, 0.4977], ["Si", 0.1667, 1.0, 0.4977], ["Si", 0.3333, 0.3333, 0.4977], ["Si", 0.5, 0.6667, 0.4977], ["Si", 0.5, 0.1667, 0.4977], ["Si", 0.6667, 0.5, 0.4977], ["Si", 0.8333, 0.8333, 0.4977], ["Si", 0.6667, 1.0, 0.4977], ["Si", 0.8333, 0.3333, 0.4977], ["Si", 0.0, 0.6667, 0.4977], ["Si", 0.0, 0.1667, 0.4977], ["C", 0.1667, 0.6667, 0.4837], ["C", 0.3333, 0.0, 0.4837], ["C", 0.1667, 0.1667, 0.4837], ["C", 0.3333, 0.5, 0.4837], ["C", 0.5, 0.8333, 0.4837], ["C", 0.5, 0.3333, 0.4837], ["C", 0.6667, 0.6667, 0.4837], ["C", 0.8333, 0.0, 0.4837], ["C", 0.6667, 0.1667, 0.4837], ["C", 0.8333, 0.5, 0.4837], ["C", 0.0, 0.8333, 0.4837], ["C", 0.0, 0.3333, 0.4837], ["Si", 0.1667, 0.6667, 0.4417], ["Si", 0.3333, 0.0, 0.4417], ["Si", 0.1667, 0.1667, 0.4417], ["Si", 0.3333, 0.5, 0.4417], ["Si", 0.5, 0.8333, 0.4417], ["Si", 0.5, 0.3333, 0.4417], ["Si", 0.6667, 0.6667, 0.4417], ["Si", 0.8333, 0.0, 0.4417], ["Si", 0.6667, 0.1667, 0.4417], ["Si", 0.8333, 0.5, 0.4417], ["Si", 0.0, 0.8333, 0.4417], ["Si", 0.0, 0.3333, 0.4417], ["C", 1.0, 0.5, 0.4278], ["C", 0.1667, 0.8333, 0.4278], ["C", 0.0, 0.0, 0.4278], ["C", 0.1667, 0.3333, 0.4278], ["C", 0.3333, 0.6667, 0.4278], ["C", 0.3333, 0.1667, 0.4278], ["C", 0.5, 0.5, 0.4278], ["C", 0.6667, 0.8333, 0.4278], ["C", 0.5, 1.0, 0.4278], ["C", 0.6667, 0.3333, 0.4278], ["C", 0.8333, 0.6667, 0.4278], ["C", 0.8333, 0.1667, 0.4278], ["Si", 1.0, 0.5, 0.3857], ["Si", 0.1667, 0.8333, 0.3857], ["Si", 0.0, 0.0, 0.3857], ["Si", 0.1667, 0.3333, 0.3857], ["Si", 0.3333, 0.6667, 0.3857], ["Si", 0.3333, 0.1667, 0.3857], ["Si", 0.5, 0.5, 0.3857], ["Si", 0.6667, 0.8333, 0.3857], ["Si", 0.5, 1.0, 0.3857], ["Si", 0.6667, 0.3333, 0.3857], ["Si", 0.8333, 0.6667, 0.3857], ["Si", 0.8333, 0.1667, 0.3857], ["C", 0.1667, 0.6667, 0.3716], ["C", 0.3333, 0.0, 0.3716], ["C", 0.1667, 0.1667, 0.3716], ["C", 0.3333, 0.5, 0.3716], ["C", 0.5, 0.8333, 0.3716], ["C", 0.5, 0.3333, 0.3716], ["C", 0.6667, 0.6667, 0.3716], ["C", 0.8333, 0.0, 0.3716], ["C", 0.6667, 0.1667, 0.3716], ["C", 0.8333, 0.5, 0.3716], ["C", 0.0, 0.8333, 0.3716], ["C", 0.0, 0.3333, 0.3716], ["H", 0.1667, 0.6667, 0.3478], ["H", 0.3333, 0.0, 0.3478], ["H", 0.1667, 0.1667, 0.3478], ["H", 0.3333, 0.5, 0.3478], ["H", 0.5, 0.8333, 0.3478], ["H", 0.5, 0.3333, 0.3478], ["H", 0.6667, 0.6667, 0.3478], ["H", 0.8333, 0.0, 0.3478], ["H", 0.6667, 0.1667, 0.3478], ["H", 0.8333, 0.5, 0.3478], ["H", 0.0, 0.8333, 0.3478], ["H", 0.0, 0.3333, 0.3478], ["Si", 0.0005, 0.5018, 0.9988], ["Si", 0.1645, 0.8357, 0.0008], ["Si", 0.0034, 0.0044, 0.9999], ["Si", 0.1665, 0.3314, 0.9986], ["Si", 0.327, 0.6638, 0.0002], ["Si", 0.3374, 0.1694, 0.0004], ["Si", 0.4993, 0.5031, 0.9984], ["Si", 0.6692, 0.8354, 0.9997], ["Si", 0.4971, 0.9988, 0.0094], ["Si", 0.6639, 0.3312, 0.9998], ["Si", 0.833, 0.6693, 0.9977], ["Si", 0.8315, 0.1655, 0.9992], ["C", 0.1648, 0.6678, 0.0143], ["C", 0.3321, 0.0006, 0.0155], ["C", 0.1695, 0.1684, 0.0142], ["C", 0.3319, 0.4999, 0.0132], ["C", 0.4986, 0.8312, 0.0137], ["C", 0.5017, 0.3376, 0.0138], ["C", 0.6665, 0.6681, 0.0133], ["C", 0.8338, 0.0016, 0.0137], ["C", 0.6659, 0.166, 0.0146], ["C", 0.8324, 0.5004, 0.0125], ["C", 0.9979, 0.8344, 0.0138], ["C", 0.9989, 0.3332, 0.0129], ["Si", 0.1654, 0.6659, 0.0559], ["Si", 0.3323, 0.0001, 0.0573], ["Si", 0.1672, 0.1675, 0.0557], ["Si", 0.3326, 0.4991, 0.0554], ["Si", 0.4997, 0.832, 0.0568], ["Si", 0.5004, 0.3353, 0.0556], ["Si", 0.6672, 0.6667, 0.0553], ["Si", 0.8341, 0.0003, 0.0556], ["Si", 0.6673, 0.1673, 0.0571], ["Si", 0.8332, 0.5008, 0.055], ["Si", 0.9987, 0.8328, 0.0556], ["Si", 0.0001, 0.3331, 0.0552], ["C", 0.1667, 0.5, 0.0699], ["C", 0.3333, 0.8333, 0.0699], ["C", 0.1667, 1.0, 0.0699], ["C", 0.3333, 0.3333, 0.0699], ["C", 0.5, 0.6667, 0.0699], ["C", 0.5, 0.1667, 0.0699], ["C", 0.6667, 0.5, 0.0699], ["C", 0.8333, 0.8333, 0.0699], ["C", 0.6667, 1.0, 0.0699], ["C", 0.8333, 0.3333, 0.0699], ["C", 0.0, 0.6667, 0.0699], ["C", 0.0, 0.1667, 0.0699], ["Si", 0.1667, 0.5, 0.112], ["Si", 0.3333, 0.8333, 0.112], ["Si", 0.1667, 1.0, 0.112], ["Si", 0.3333, 0.3333, 0.112], ["Si", 0.5, 0.6667, 0.112], ["Si", 0.5, 0.1667, 0.112], ["Si", 0.6667, 0.5, 0.112], ["Si", 0.8333, 0.8333, 0.112], ["Si", 0.6667, 1.0, 0.112], ["Si", 0.8333, 0.3333, 0.112], ["Si", 0.0, 0.6667, 0.112], ["Si", 0.0, 0.1667, 0.112], ["C", 0.1667, 0.6667, 0.1261], ["C", 0.3333, 0.0, 0.1261], ["C", 0.1667, 0.1667, 0.1261], ["C", 0.3333, 0.5, 0.1261], ["C", 0.5, 0.8333, 0.1261], ["C", 0.5, 0.3333, 0.1261], ["C", 0.6667, 0.6667, 0.1261], ["C", 0.8333, 0.0, 0.1261], ["C", 0.6667, 0.1667, 0.1261], ["C", 0.8333, 0.5, 0.1261], ["C", 0.0, 0.8333, 0.1261], ["C", 0.0, 0.3333, 0.1261], ["Si", 0.1667, 0.6667, 0.1681], ["Si", 0.3333, 0.0, 0.1681], ["Si", 0.1667, 0.1667, 0.1681], ["Si", 0.3333, 0.5, 0.1681], ["Si", 0.5, 0.8333, 0.1681], ["Si", 0.5, 0.3333, 0.1681], ["Si", 0.6667, 0.6667, 0.1681], ["Si", 0.8333, 0.0, 0.1681], ["Si", 0.6667, 0.1667, 0.1681], ["Si", 0.8333, 0.5, 0.1681], ["Si", 0.0, 0.8333, 0.1681], ["Si", 0.0, 0.3333, 0.1681], ["C", 1.0, 0.5, 0.182], ["C", 0.1667, 0.8333, 0.182], ["C", 0.0, 0.0, 0.182], ["C", 0.1667, 0.3333, 0.182], ["C", 0.3333, 0.6667, 0.182], ["C", 0.3333, 0.1667, 0.182], ["C", 0.5, 0.5, 0.182], ["C", 0.6667, 0.8333, 0.182], ["C", 0.5, 1.0, 0.182], ["C", 0.6667, 0.3333, 0.182], ["C", 0.8333, 0.6667, 0.182], ["C", 0.8333, 0.1667, 0.182], ["Si", 1.0, 0.5, 0.2241], ["Si", 0.1667, 0.8333, 0.2241], ["Si", 0.0, 0.0, 0.2241], ["Si", 0.1667, 0.3333, 0.2241], ["Si", 0.3333, 0.6667, 0.2241], ["Si", 0.3333, 0.1667, 0.2241], ["Si", 0.5, 0.5, 0.2241], ["Si", 0.6667, 0.8333, 0.2241], ["Si", 0.5, 1.0, 0.2241], ["Si", 0.6667, 0.3333, 0.2241], ["Si", 0.8333, 0.6667, 0.2241], ["Si", 0.8333, 0.1667, 0.2241], ["C", 0.1667, 0.6667, 0.2381], ["C", 0.3333, 0.0, 0.2381], ["C", 0.1667, 0.1667, 0.2381], ["C", 0.3333, 0.5, 0.2381], ["C", 0.5, 0.8333, 0.2381], ["C", 0.5, 0.3333, 0.2381], ["C", 0.6667, 0.6667, 0.2381], ["C", 0.8333, 0.0, 0.2381], ["C", 0.6667, 0.1667, 0.2381], ["C", 0.8333, 0.5, 0.2381], ["C", 0.0, 0.8333, 0.2381], ["C", 0.0, 0.3333, 0.2381], ["H", 0.1667, 0.6667, 0.2619], ["H", 0.3333, 0.0, 0.2619], ["H", 0.1667, 0.1667, 0.2619], ["H", 0.3333, 0.5, 0.2619], ["H", 0.5, 0.8333, 0.2619], ["H", 0.5, 0.3333, 0.2619], ["H", 0.6667, 0.6667, 0.2619], ["H", 0.8333, 0.0, 0.2619], ["H", 0.6667, 0.1667, 0.2619], ["H", 0.8333, 0.5, 0.2619], ["H", 0.0, 0.8333, 0.2619], ["H", 0.0, 0.3333, 0.2619], ["O", 0.3529, 0.8423, 0.8046], ["Y", 0.5199, 0.8179, 0.6798], ["Y", 0.2076, 0.1529, 0.9315], ["O", 0.4131, 0.622, 0.8865], ["Sm", 0.8542, 0.8366, 0.6813], ["Sm", 0.3653, 0.7966, 0.8659], ["O", 0.0079, 0.0165, 0.9639], ["Sm", 0.407, 0.626, 0.8056], ["O", 0.173, 0.85, 0.9655], ["O", 0.0906, 0.9438, 0.7012], ["O", 0.6274, 0.6427, 0.6967], ["Sm", 0.2188, 0.1301, 0.6755], ["O", 0.4155, 0.4503, 0.7667], ["O", 0.7744, 0.32, 0.9059], ["O", 0.7389, 0.0016, 0.9092], ["O", 0.8242, 0.1783, 0.6471], ["O", 0.9055, 0.4877, 0.8053], ["O", 0.179, 0.2854, 0.7035], ["O", 0.7928, 0.3434, 0.7008], ["O", 0.6509, 0.3162, 0.6451], ["Y", 0.192, 0.4017, 0.7471], ["O", 0.5031, 0.5134, 0.9618], ["O", 0.6539, 0.6545, 0.8053], ["Y", 0.9242, 0.4788, 0.8695], ["O", 0.4706, 0.2608, 0.6973], ["O", 0.1706, 0.3287, 0.6469], ["O", 0.3419, 0.6576, 0.6485], ["Y", 0.1795, 0.7104, 0.9349], ["O", 0.0958, 0.7317, 0.8583], ["Sm", 0.6212, 0.1072, 0.9301], ["O", 0.8504, 0.9029, 0.7516], ["O", 0.5625, 0.8179, 0.8403], ["Sm", 0.1165, 0.7054, 0.8062], ["O", 0.7832, 0.0911, 0.8047], ["O", 0.8278, 0.6726, 0.9612], ["O", 0.8326, 0.6677, 0.6463], ["O", 0.285, 0.1256, 0.7618], ["O", 0.3716, 0.8805, 0.7021], ["Sm", 0.5499, 0.046, 0.8056], ["Y", 0.3553, 0.7929, 0.7475], ["Y", 0.9861, 0.3354, 0.678], ["O", 0.5348, 0.2558, 0.8064], ["O", 0.4043, 0.8564, 0.9154], ["Y", 0.8548, 0.8724, 0.931], ["O", 0.4065, 0.6413, 0.7205], ["O", 0.6769, 0.6728, 0.9088], ["O", 0.1615, 0.3212, 0.9624], ["O", 0.9411, 0.2926, 0.8534], ["O", 0.6653, 0.8409, 0.9634], ["O", 0.0987, 0.2414, 0.9036], ["Sm", 0.132, 0.729, 0.6843], ["O", 0.1818, 0.8737, 0.6454], ["O", 0.6772, 0.8299, 0.6462], ["Y", 0.9931, 0.3265, 0.933], ["O", 0.064, 0.9373, 0.9088], ["Y", 0.9683, 0.3189, 0.8043], ["Sm", 0.0768, 0.9304, 0.7521], ["O", 0.4146, 0.4459, 0.8389], ["Y", 0.5031, 0.2526, 0.8636], ["Sm", 0.6027, 0.1427, 0.6819], ["O", 0.2105, 0.5711, 0.8363], ["Sm", 0.2172, 0.415, 0.8702], ["Y", 0.5006, 0.2579, 0.7463], ["Sm", 0.3054, 0.2429, 0.8053], ["Y", 0.6994, 0.486, 0.6788], ["O", 0.02, 0.8703, 0.8042], ["Sm", 0.76, 0.0621, 0.7467], ["O", 0.3253, 0.6683, 0.9638], ["O", 0.9394, 0.2988, 0.7532], ["Sm", 0.9236, 0.5059, 0.7395], ["O", 0.5652, 0.8185, 0.7691], ["O", 0.0983, 0.5214, 0.9015], ["O", 0.5601, 0.0882, 0.7534], ["O", 0.0068, 0.0094, 0.6467], ["O", 0.501, 0.982, 0.6454], ["O", 0.4498, 0.2825, 0.9073], ["O", 0.1304, 0.2753, 0.7914], ["Y", 0.6995, 0.4811, 0.8055], ["O", 0.8141, 0.1651, 0.963], ["Y", 0.4941, 0.6952, 0.9322], ["Y", 0.6026, 0.6477, 0.7461], ["O", 0.7077, 0.4835, 0.857], ["Sm", 0.8078, 0.8849, 0.8036], ["Y", 0.6162, 0.6522, 0.8618], ["Y", 0.7669, 0.0585, 0.8636], ["O", 0.1107, 0.5204, 0.7081], ["O", 0.0151, 0.5105, 0.9624], ["O", 0.1189, 0.7481, 0.7522], ["O", 0.5559, 0.0725, 0.8591], ["O", 0.8422, 0.8975, 0.8546], ["O", 0.9016, 0.6508, 0.7029], ["Sm", 0.6502, 0.4619, 0.9314], ["O", 0.0117, 0.5121, 0.6481], ["O", 0.5021, 0.4759, 0.6457], ["O", 0.7078, 0.0009, 0.6997], ["O", 0.3499, 0.1614, 0.9653], ["Sm", 0.3591, 0.4887, 0.6804], ["O", 0.6964, 0.4806, 0.7543], ["Sm", 0.0678, 0.9255, 0.8598], ["O", 0.2153, 0.58, 0.7739], ["O", 0.6573, 0.308, 0.964], ["O", 0.2754, 0.1265, 0.8491]]}, "definitions": "The barrier for holes is the channel's valence edge less the insulator's, and that for electrons is the insulator's conduction edge less the channel's. By our own rule, the glass's valence edge passes over one filled level for every 20 anions, which in oxides usually puts it 0.2 to 0.7 eV under the highest, and with nitrogen can put it further. Its conduction edge passes over up to as many empty levels that are spread over fewer than ten atoms.", "notes_on_the_results": {"caveats": ["Half or more of this design's stacks partly crystallised, so its mean barriers aren't those of a wholly amorphous insulator."]}, "run_times": ["r²SCAN and HSE06 on the channel's crystal in our DFT code (8 atoms): 8 s on 16 vCPUs (Intel Xeon).", "melt, quench and vibrations of the glass with PET-MAD, 6 runs (95 atoms): 977 to 1,296 s each on 4 vCPUs (AMD EPYC, Intel Xeon).", "r²SCAN relaxation of the glass in our DFT code, 6 runs (95 atoms): 99 to 874 s each on 16 vCPUs (AMD EPYC, Intel Xeon).", "levels of the glass in our DFT code, once with HSE06 and twice with dielectric-dependent PBE0, 6 runs (95 atoms): 330 to 660 s each on 16 vCPUs (Intel Xeon).", "melt and quench of the insulator on the channel with PET-MAD, 10 runs (270 atoms): 1,157 to 1,485 s each on 16 vCPUs (AMD EPYC).", "r²SCAN relaxation of the stack in our DFT code, 10 runs (366 atoms): 312 to 832 s each on 16 vCPUs (Intel Xeon)."]}